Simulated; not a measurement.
{"formula": "GaAlO3", "space_group": "R32", "property": "large polarons", "method": {"name": "r²SCAN, by Fröhlich's model and Feynman's solution of it, from the band masses, the Born charges and the vibrations at Γ", "program": "dft", "known_error": "In our tests on six simple semiconductors and halides, the electrons' coupling lay within 20% of the value that follows from measurements in five (listed by Devreese, arXiv:cond-mat/0004497) and was half of it in CuCl (whose measured phonon we took from memory), and holes, edges of d or f bands and compounds of Pb, Bi or Po weren't tested."}, "notes": ["Masses are in electron masses, at the polar phonons' energy from each band edge, and α is the Fröhlich coupling. The model leaves out short-range forces, which can trap a carrier whatever its α.", "Here k is in the reciprocal vectors of the cell that is given.", "The remaining notes are on the crystal's structure and ground state.", "The gap in r²SCAN is typically 20 to 30% too narrow, by our tests."], "structure": {"cell": {"a": 4.876, "c": 13.212}, "sites": [["Ga", "6c", 0, 0, 0.1043], ["Al", "6c", 0, 0, 0.3971], ["O", "9d", 0.3165, 0, 0], ["O", "9e", 0.7055, 0, 0.5]], "relaxed_in": "r²SCAN", "starting_structure": "an ordered model of a disordered alloy, made by putting other elements into a structure from the Materials Project or the Crystallography Open Database and relaxing it with the learned potential PET-OMat"}, "values": {"electron_frohlich_coupling": 1.47, "electron_polaron_binding_meV": 135, "electron_polaron_mass_m_e": 0.46, "hole_frohlich_coupling": null, "hole_polaron_binding_meV": null, "hole_polaron_mass_m_e": null, "mean_longitudinal_polar_phonon_meV": 90}, "ground_state": {"method": "r²SCAN", "program": "dft", "energy_above_hull_meV_per_atom": 20, "magnetic_order": "none"}, "notes_on_the_results": {"notes": ["ε∞ is 3.50 and ε₀ is 12.1, and 1/ε∞ − 1/ε₀, as a mean over directions, is 0.202. The longitudinal polar modes that screen most lie between 58 and 101 meV.", "Electrons, at Γ: the conductivity mass is 0.35, and α uses ⟨√m⟩² = 0.34. Summed over the polar modes, α is 1.47, and with a mean phonon of 90 meV the length √(ħ/2mω) is 11.1 Å. The polaron is bound by 135 meV, and its mass is 0.46.", "Holes, at a point near k = (0.14, 0.14, 0): the conductivity mass is 3.2, and α uses ⟨√m⟩² = 3.1. Summed over the polar modes, α is 4.41, and with a mean phonon of 90 meV the length √(ħ/2mω) is 3.7 Å. The polaron is bound by 423 meV, and its mass is 11. With the band's anisotropy, the coupling adds to the polaron's mass, to first order, as α = 5.11 would in a round band. By direction and band, the masses run from about 1.2 to 7.5 or more, so one mass stands for them only roughly. So heavy a carrier, with so short a length, may really be a small polaron, which this model doesn't describe. The band is no ellipsoid, and by a rough estimate its warping could change the polaron's mass by over a fifth. None of these numbers for the holes counts as a value, since in some directions their band turns back short of the energy at which its mass is fitted, so that the fitted masses jump from one direction to the next, and since in r²SCAN another valley at a point near k = (0.1, 0.01, 0.5), or a flat stretch of the band, lies within 0.05 eV of their edge, and the model leaves that out.", "Each band within 0.12 eV of an edge is calculated out to 0.4 Å⁻¹ from it, and interpolated smoothly between the calculated directions. The conductivity mass is from the carriers' mean squared speed in those bands, by Boltzmann's weights. Their kT is set to two fifths of the phonons' energy, so that a parabolic band's current would be carried at that energy.", "For the coupling and the range of masses, a band is taken as a parabola in each direction, which understates α and the polaron's mass where it flattens further out. Where it doesn't reach the phonons' energy, the parabola is fitted where it comes nearest to that, and is rough. In the coupling, a split-off band counts by its Boltzmann factor at 300 K, or is left out if it's over 0.04 eV away and flat in some direction. A polaron's mass is the conductivity mass times the factor that Feynman's whole solution gives for the ellipsoid that best fits its band."]}, "run_times": {"this_property": ["r²SCAN DFPT Γ-point phonons, permittivity and Born charges with their ground state (10 atoms, 100 k-points, 100-point k-mesh for the density and further k-points of its own for the field's response): 11 s on 16 vCPUs (AMD EPYC).", "r²SCAN single point with band energies, 6 runs (10 atoms, 100 k-points): from 5 s (bands at 1 k-point) to 19 s (bands at 197 k-points) on 4 vCPUs (AMD EPYC), summing to 50 s.", "Together these used 6.3 vCPU-minutes."]}}